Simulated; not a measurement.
{"formula": "CaMoN2", "space_group": "P6_3/mmc", "property": "relaxed structure and formation energy", "method": {"name": "r²SCAN", "program": "dft", "known_error": "On compounds other than oxides and halides in our tests, it missed measured formation enthalpies by 0.06 eV per atom and volumes by 1.6% on average. Its competing phases and elements may have used one too. Put on one zero, their energies agreed within 0.13 meV per atom in nine of ten, but about one magnetic run in fifty ended in another state."}, "notes": ["A learned potential took the relaxation's first steps, and DFT finished it. No distortion of lower symmetry was looked for, except any that an order of spins or orbitals brings, so the crystal may be unstable against one.", "The hull is built from a list of measured and predicted phases of these elements, in the same method. Most of those were relaxed by a learned potential and then loosely by DFT, which in a few left the potential's cell as it was.", "In our tests the cohesive energies of 22 transition metals missed by 0.4 eV per atom on average, and a compound carries its elements' errors in proportion.", "The formation energy is relative to fcc Ca, bcc Mo and N₂ molecules.", "Our list of phases has no other structure of this formula, so none was compared."], "caution": "Some of these results are doubtful; see the notes after them.", "structure": {"cell": {"a": 3.02, "c": 11.372}, "sites": [["Ca", "2a", 0, 0, 0], ["Mo", "2c", "1/3", "2/3", 0.25], ["N", "4f", "1/3", "2/3", 0.6401]], "relaxed_in": "r²SCAN", "before_relaxation": {"source": "a guess, made by putting other elements into another crystal's structure, and relaxing or resizing it with learned potentials", "space_group": "P6_3/mmc", "cell": {"a": 3.021, "c": 11.386}, "sites": [["Ca", "2a", 0, 0, 0], ["Mo", "2c", "1/3", "2/3", 0.25], ["N", "4f", "1/3", "2/3", 0.6394]]}}, "values": {"formation_energy_eV_per_atom": -1.082, "energy_above_hull_meV_per_atom": 0, "cohesive_energy_eV_per_atom": 5.41, "band_gap_eV": 0.15, "gap_is_direct": false, "least_direct_gap_eV": 1.16, "density_g_per_cm3": 6.07, "volume_Å3_per_atom": 11.22, "magnetic_order": "none", "dimensions_of_bonding": 3, "is_polar": false, "nearest_neighbours_Å": {"Mo–N": 2.15, "Ca–N": 2.36}, "neighbours": {"Ca": "6 N at 2.36 Å [CaN₆ octahedron, angles 79 to 101°]", "Mo": "6 N at 2.15 Å and 6 Mo at 3.02 Å [MoN₆ trigonal prism]", "N": "3 Mo at 2.15 Å and 3 Ca at 2.36 Å"}, "shortest_distances_of_other_pairs_Å": {"Ca–Ca": 3.02, "Ca–Mo": 3.33}, "lowest_mixture_of_other_formulas": [{"formula": "Ca5Mo2N7", "space_group": "P-1", "share_of_atoms": 0.7, "formation_energy_eV_per_atom": -1.18, "structure_is_by_analogy": true}, {"formula": "Mo5N6", "space_group": "P6_3/mcm", "share_of_atoms": 0.275, "formation_energy_eV_per_atom": -0.595, "structure_is_by_analogy": true}, {"formula": "Mo", "share_of_atoms": 0.025}], "energy_above_that_mixture_meV_per_atom": -93}, "notes_on_the_results": {"notes": ["With a gap as narrow as this crystal's, r²SCAN can put the wrong valley lowest, as it does in Ge.", "Through its 6 N, Ca shares edges with 6 Ca and 6 Mo, and corners with 6 Mo. Through its 6 N, Mo shares edges with 6 Ca and 6 Mo, and corners with 6 Ca.", "The relaxed crystal is itself among the listed phases, one built by analogy with a form of MgMoN₂.", "No moments survive from a start with parallel spins.", "The band gap is indirect, from Γ to K. The least direct gap lies at Γ.", "In r²SCAN, a gap as narrow as this crystal's is often half the real one, or less."]}, "run_times": {"relaxation_and_ground_state": ["The learned potential PET-MAD, first guess at the structure, which DFT may not use (8 atoms): 9 s on 4 vCPUs (Intel Xeon).", "r²SCAN single point, 4 runs (8 atoms): from 5 s (192 k-points, light settings) to 10 s (576 k-points) on 4 vCPUs (AMD EPYC), summing to 30 s.", "r²SCAN relaxation (8 atoms, 300 k-points, 6 steps): 11 s on 4 vCPUs (AMD EPYC).", "r²SCAN single point with band energies, 2 runs (8 atoms, 300 k-points): 7 s (bands at 8 k-points) and 12 s (bands at 125 k-points) on 4 vCPUs (AMD EPYC).", "Together these used 4.6 vCPU-minutes."]}}